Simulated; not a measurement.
{"formula": "GaAlTeO6", "space_group": "P4_2nm", "property": "Raman spectrum", "method": {"name": "harmonic modes at Γ, from force constants, Born charges and Raman tensors by perturbation theory in r²SCAN, with Placzek's formula for a powder's areas at 532 nm and 300 K, off resonance", "program": "The DFT code, with our own scripts for the modes, their symmetries and their areas", "known_error": "In our tests on 40 insulators, half of 110 measured Raman lines were met within 1.4%, and nine in ten within 7%; the line of largest area was the one that is measured strongest in 8 of 10 crystals (whose spectra we took from memory), and no efficiency was set against a measured one."}, "notes": ["Strongest means of largest area. Widths aren't calculated, and a narrow line may stand taller.", "Only a few kinds of bond are examined in naming a mode's motion, so it may also stretch others.", "Stability away from Γ wasn't calculated.", "The values leave out spin–orbit coupling.", "The remaining notes are on the crystal's structure and ground state.", "The gap in r²SCAN is typically 20 to 30% too narrow, by our tests."], "caution": "Some of these results are doubtful; see the notes after them.", "values": {"lines_allowed_by_symmetry": 34, "strongest_line_cm-1": 794, "strongest_line_percent_of_area": 53, "strongest_line_efficiency_1e-9_per_cm_per_sr": 300, "total_efficiency_1e-9_per_cm_per_sr": 560, "lines": [{"frequency_cm-1": 132, "symmetry": "E", "area_percent_of_strongest": "<1", "kinetic_energy_and_motion": "Te 52%, Ga 39%"}, {"frequency_cm-1": 154, "symmetry": "B1", "area_percent_of_strongest": "<1", "kinetic_energy_and_motion": "O 100%"}, {"frequency_cm-1": 187, "symmetry": "E", "area_percent_of_strongest": "<1", "kinetic_energy_and_motion": "Ga 43%, Al 22%, Te 19%"}, {"frequency_cm-1": 203, "symmetry": "B2", "area_percent_of_strongest": "<1", "kinetic_energy_and_motion": "Te 50%, Ga 35%"}, {"frequency_cm-1": 234, "symmetry": "E", "area_percent_of_strongest": "<1", "kinetic_energy_and_motion": "Ga 73%"}, {"frequency_cm-1": 278, "symmetry": "B2", "area_percent_of_strongest": 2, "kinetic_energy_and_motion": "Ga 47%, Te 32%, O 19%"}, {"frequency_cm-1": 306, "symmetry": "E", "area_percent_of_strongest": "<1", "kinetic_energy_and_motion": "O 80%"}, {"frequency_cm-1": 320, "symmetry": "E", "area_percent_of_strongest": 5, "kinetic_energy_and_motion": "O 84%"}, {"frequency_cm-1": 321, "symmetry": "A1", "area_percent_of_strongest": "<1", "kinetic_energy_and_motion": "Ga 74%, Te 21%"}, {"frequency_cm-1": 331, "symmetry": "E", "area_percent_of_strongest": "<1", "kinetic_energy_and_motion": "O 76%, Te 17%"}, {"frequency_cm-1": 371, "symmetry": "E", "area_percent_of_strongest": "<1", "kinetic_energy_and_motion": "Al 80%; stretches Al–O"}, {"frequency_cm-1": 377, "symmetry": "B1", "area_percent_of_strongest": "<1", "kinetic_energy_and_motion": "O 100%"}, {"frequency_cm-1": 397, "symmetry": "B2", "area_percent_of_strongest": "<1", "kinetic_energy_and_motion": "Al 57%, O 37%"}, {"frequency_cm-1": 401, "symmetry": "E", "area_percent_of_strongest": 1, "kinetic_energy_and_motion": "Al 49%, O 21%, Te 17%"}, {"frequency_cm-1": 424, "symmetry": "B1", "area_percent_of_strongest": 6, "kinetic_energy_and_motion": "O 100%"}, {"frequency_cm-1": 449, "symmetry": "A1", "area_percent_of_strongest": "<1", "kinetic_energy_and_motion": "Al 44%, Te 31%, O 22%"}, {"frequency_cm-1": 471, "symmetry": "E", "area_percent_of_strongest": 1, "kinetic_energy_and_motion": "O 93%"}, {"frequency_cm-1": 517, "symmetry": "A1", "area_percent_of_strongest": "<1", "kinetic_energy_and_motion": "O 48%, Al 47%; stretches Al–O"}, {"frequency_cm-1": 537, "symmetry": "E", "area_percent_of_strongest": "<1", "kinetic_energy_and_motion": "O 95%"}, {"frequency_cm-1": 550, "symmetry": "E", "area_percent_of_strongest": "<1", "kinetic_energy_and_motion": "O 92%; stretches Al–O"}, {"frequency_cm-1": 587, "symmetry": "B2", "area_percent_of_strongest": "<1", "kinetic_energy_and_motion": "O 92%"}, {"frequency_cm-1": 601, "symmetry": "A1", "area_percent_of_strongest": "<1", "kinetic_energy_and_motion": "O 99%"}, {"frequency_cm-1": 613, "symmetry": "A1", "area_percent_of_strongest": 19, "kinetic_energy_and_motion": "O 99%; stretches Al–O"}, {"frequency_cm-1": 636, "symmetry": "E", "area_percent_of_strongest": "<1", "kinetic_energy_and_motion": "O 93%; stretches Te–O"}, {"frequency_cm-1": 655, "symmetry": "B2", "area_percent_of_strongest": "<1", "kinetic_energy_and_motion": "O 91%"}, {"frequency_cm-1": 657, "symmetry": "E", "area_percent_of_strongest": 4, "kinetic_energy_and_motion": "O 97%; stretches Te–O"}, {"frequency_cm-1": 670, "symmetry": "E", "area_percent_of_strongest": "<1", "kinetic_energy_and_motion": "O 89%; stretches Te–O"}, {"frequency_cm-1": 693, "symmetry": "B2", "area_percent_of_strongest": 2, "kinetic_energy_and_motion": "O 87%; stretches Al–O"}, {"frequency_cm-1": 700, "symmetry": "A1", "area_percent_of_strongest": 34, "kinetic_energy_and_motion": "O 100%; stretches Te–O"}, {"frequency_cm-1": 731, "symmetry": "B2", "area_percent_of_strongest": 7, "kinetic_energy_and_motion": "O 83%, Al 15%; stretches Te–O"}, {"frequency_cm-1": 773, "symmetry": "A1", "area_percent_of_strongest": 3, "kinetic_energy_and_motion": "O 98%; stretches Te–O and Al–O"}, {"frequency_cm-1": 782, "symmetry": "B2", "area_percent_of_strongest": "<1", "kinetic_energy_and_motion": "O 83%; stretches Te–O"}, {"frequency_cm-1": 794, "symmetry": "A1", "area_percent_of_strongest": 100, "kinetic_energy_and_motion": "O 100%; stretches Te–O"}, {"frequency_cm-1": 815, "symmetry": "B2", "area_percent_of_strongest": 1, "kinetic_energy_and_motion": "O 99%; stretches Te–O"}], "optical_modes_by_where_symmetry_allows_them": {"Raman": "3B1 + 9B2", "Raman and infrared": "8A1 + 14E", "neither Raman nor infrared": "3A2"}, "mean_electronic_permittivity": 3.79}, "structure": {"cell": {"a": 4.506, "c": 8.854}, "sites": [["Ga", "2a", 0, 0, 0], ["Al", "2a", 0, 0, 0.3303], ["Te", "2a", 0, 0, 0.6654], ["O", "4c", 0.1907, 0.1907, 0.4973], ["O", "4c", 0.1965, 0.1965, 0.1697], ["O", "4c", 0.1988, 0.1988, 0.8283]], "relaxed_in": "r²SCAN", "starting_structure": "a calculated one from the Alexandria database"}, "ground_state": {"method": "r²SCAN", "program": "dft", "energy_above_hull_meV_per_atom": 3, "magnetic_order": "none"}, "notes_on_the_results": {"notes": ["In the vibration at 794 cm⁻¹, with the largest move of an atom taken as 0.1 Å, the first-order changes of length include −0.04 to +0.07 Å for Al–O (1.89 to 1.92 Å long, and changing most at 1.89), −0.10 to −0.04 Å for Te–O (1.92 to 1.93 Å long) and −0.02 to +0.07 Å for Ga–O (1.96 to 1.98 Å long, and changing most at 1.97).", "For the three strongest lines, the sites with at least 15% of the kinetic energy are: O2 (55%) and O1 (31%) in the A1 line at 794 cm⁻¹; O3 (39%), O2 (34%) and O1 (26%) in the A1 line at 700 cm⁻¹; O1 (62%) and O3 (24%) in the A1 line at 613 cm⁻¹. An element's sites are numbered in the structure's order.", "With a least direct gap of only 2.53 eV in r²SCAN, the Raman strengths are rough, and in our test a gap of 1.2 eV gave ZnO the wrong strongest line. They grow fast as a gap narrows, so any error in the gap shows in them, and a laser of 2.33 eV that is near the real gap, or above it, gives other strengths, by resonance.", "Polar modes are given at their transverse frequencies, with only the Raman area that is scattered within about 15 cm⁻¹ of those. Their longitudinal and oblique waves scatter at other frequencies, up to 824 cm⁻¹, and are left out of the lines, the total and the shares."]}, "run_times": {"this_property": ["r²SCAN DFPT Γ-point phonons, permittivity and Born charges with their ground state (18 atoms, 72 k-points, further k-points of its own for the field's response): 53 s on 16 vCPUs (AMD EPYC).", "r²SCAN DFPT Raman tensors and χ⁽²⁾ with their ground state (18 atoms, 75 k-points, 196-point k-mesh for the density and further k-points of its own for the field's response): 83 s on 16 vCPUs (AMD EPYC).", "Together these used 36 vCPU-minutes."]}}